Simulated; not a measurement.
{"formula": "ScIr2Ga4", "space_group": "R-3m", "property": "Mössbauer parameters", "of": {"nucleus": "193Ir"}, "method": {"name": "r²SCAN", "program": "dft", "known_error": "These runs use's own PAW data, which differ from the ground state's."}, "notes": ["Spin–orbit coupling is left out, which can move the gradients at and beside Ir. In our tests it moved some heavy elements' by next to nothing, and Bi's in Bi₂Se₃ by over half."], "structure": {"cell": {"a": 4.316, "c": 20.858}, "sites": [["Sc", "3a", 0, 0, 0], ["Ir", "6c", 0, 0, 0.2549], ["Ga", "6c", 0, 0, 0.1343], ["Ga", "6c", 0, 0, 0.3932]], "relaxed_in": "r²SCAN", "starting_structure": "a guess, made by putting other elements into another crystal's structure, and relaxing or resizing it with learned potentials"}, "values": {"sites": {"Ir": {"isomer_shift_mm_per_s": 0.42, "quadrupole_splitting_mm_per_s": 1.6, "Vzz_1e21_V_per_m2": 10.3, "asymmetry": 0, "Vzz_axis": "along c (towards a neighbouring Ga)"}}}, "ground_state": {"method": "r²SCAN", "program": "dft", "energy_above_hull_meV_per_atom": 5, "magnetic_order": "none"}, "notes_on_the_results": {"notes": ["The parameters are for atoms at rest. Velocities are for the γ ray of 73 keV. The splitting has the sign of eQVzz, for the ground level's tabulated quadrupole moment Q of +751 mb (Stone, IAEA, INDC(NDS)-0833, 2021).", "By Löwdin's projections in the DFT code, Ir's d orbitals hold 8.10 electrons, and dxy + dx²−y² − (dxz + dyz)/2 − dz² is +0.02, with z along the axis of Vzz. These counts move charge from anions to cations, so they compare only between sites with like neighbours, and to about 0.03 electron. A positive imbalance makes Vzz more positive, but uneven p orbitals, which aren't counted, often outweigh it.", "The isomer shift is against Ir metal, from the density at the nucleus by a straight line that is fitted to the measured shifts of 7 sites. So few sites make the known error itself unsure, and five of them are complex ions, which we calculated in salts of our own choice."]}, "run_times": {"this_property": ["r²SCAN single point with electric field gradients (7 atoms, 4,000 k-points): 62 s on 4 vCPUs (Intel Xeon).", "r²SCAN single point with electric field gradients on a coarser k-mesh as a check (7 atoms, 1,728 k-points): 40 s on 4 vCPUs (Intel Xeon).", "r²SCAN single point (7 atoms, 864 k-points): 18 s on 4 vCPUs (AMD EPYC).", "Together these used 8.0 vCPU-minutes."]}}